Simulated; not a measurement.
{"formula": "Rb2ThPaTe4", "space_group": "P2/m", "property": "relaxed structure and formation energy", "method": {"name": "r²SCAN+rVV10", "program": "dft", "known_error": "On compounds of Pa to Cm in our tests, with or without rVV10, it missed over 50 measured formation enthalpies by 0.07 to 0.08 eV per atom and 147 volumes by 2.2% on average. Its competing phases and elements may have used any of our builds. Put on one zero, their energies agreed within 0.13 meV per atom in nine of ten, but about one magnetic run in fifty ended in another state."}, "notes": ["A learned potential took the relaxation's first steps, and DFT finished it. No distortion of lower symmetry was looked for, except any that an order of spins or orbitals brings, so the crystal may be unstable against one.", "The values with spin–orbit coupling rest on a further run, with no atom moved and the spins started along c. All the others leave it out. With Pa to Cm we haven't tested the coupling's effect on the formation energy against measurement, and it can differ much between functionals and between programs.", "The hull is built from a list of measured and predicted phases of these elements, in the same method. Most of those were relaxed by a learned potential and then loosely by DFT, which in a few left the potential's cell as it was.", "In our tests the cohesive energies of Th to Cm missed by up to 1 eV per atom.", "The states at the Fermi level are averaged over about 0.1 eV.", "A label such as Rb1 counts that element's sites, in the structure's order.", "The formation energy is relative to bcc Rb, fcc Th, tetragonal Pa and trigonal Te.", "Our list of phases has no other structure of this formula, so none was compared.", "Few compounds of Pa have been made, so a missing competing phase is likelier than usual.", "A partly filled 5f shell has several states in r²SCAN, and a calculation can end in one that is up to 0.1 eV per atom above the lowest, with another gap and another ranking of the magnetic orders. In our tests, r²SCAN's volumes for metals with moments on uranium, plutonium or americium ran from 6% too small to 15% too large.", "Thorium and protactinium have no stable isotopes, so this crystal is radioactive.", "DFT can miss strong correlation in the 5f bands of protactinium, so the real states at the Fermi level may be quite different.", "r²SCAN+rVV10 can give a metal moments that are too large, or that the real one lacks, and can choose the wrong order."], "caution": "Some of these results are doubtful; see the notes after them.", "values": {"formation_energy_eV_per_atom": -1.256, "energy_above_hull_meV_per_atom": 47, "cohesive_energy_eV_per_atom": 4.37, "band_gap_eV": 0.0, "states_at_fermi_level_per_eV_per_atom": 0.54, "unenhanced_sommerfeld_coefficient_mJ_per_K2_per_mol_of_atoms": 1.27, "density_g_per_cm3": 6.35, "volume_Å3_per_atom": 37.43, "magnetic_order": "antiferromagnetic", "kind_of_order_is_decided_in_this_method": false, "net_moment_μB_per_formula_unit": 0.0, "formation_energy_with_spin_orbit_eV_per_atom": -1.247, "band_gap_with_spin_orbit_eV": 0.0, "states_at_fermi_level_with_spin_orbit_per_eV_per_atom": 0.54, "dimensions_of_bonding": 3, "is_polar": false, "nearest_neighbours_Å": {"Pa–Te": 3.16, "Th–Te": 3.17, "Rb–Te": 3.58}, "neighbours": {"Rb1": "6 Te at 3.59 Å [RbTe₆ octahedron, angles 76 to 104°]", "Rb2": "6 Te (4 at 3.58 and 2 at 3.59 Å) [RbTe₆ octahedron, angles 76 to 104°]", "Th": "6 Te at 3.17 Å [ThTe₆ octahedron]", "Pa": "6 Te at 3.16 Å [PaTe₆ octahedron]", "Te1": "1 Pa at 3.16 Å, 2 Th at 3.17 Å and 3 Rb (2 at 3.58 and 1 at 3.59 Å)", "Te2": "2 Pa at 3.16 Å, 1 Th at 3.17 Å and 3 Rb at 3.59 Å"}, "lowest_mixture_of_other_formulas": [{"formula": "Rb2ThTe3", "space_group": "C2/m", "share_of_atoms": 0.75, "formation_energy_eV_per_atom": -1.46, "structure_is_by_analogy": true}, {"formula": "Pa7Te12", "space_group": "P-6", "share_of_atoms": 0.185, "formation_energy_eV_per_atom": -1.039, "structure_is_by_analogy": true}, {"formula": "Pa7Te", "space_group": "Fm-3m", "share_of_atoms": 0.065, "formation_energy_eV_per_atom": -0.245, "structure_is_from": "Alexandria"}], "energy_above_that_mixture_meV_per_atom": 47}, "structure": {"cell": {"a": 7.793, "b": 4.431, "c": 9.03, "beta": 106.2}, "sites": [["Rb", "1a", 0, 0, 0], ["Rb", "1e", 0.5, 0.5, 0], ["Th", "1f", 0, 0.5, 0.5], ["Pa", "1g", 0.5, 0, 0.5], ["Te", "2m", 0.2391, 0, 0.7128], ["Te", "2n", 0.2629, 0.5, 0.2881]], "relaxed_in": "r²SCAN+rVV10", "before_relaxation": {"source": "a calculated one from the Alexandria database", "space_group": "P2/m", "cell": {"a": 7.756, "b": 4.457, "c": 9.19, "beta": 106.18}, "sites": [["Rb", "1a", 0, 0, 0], ["Rb", "1e", 0.5, 0.5, 0], ["Th", "1f", 0, 0.5, 0.5], ["Pa", "1g", 0.5, 0, 0.5], ["Te", "2m", 0.2401, 0, 0.7099], ["Te", "2n", 0.2671, 0.5, 0.292]]}}, "notes_on_the_results": {"notes": ["Through its 6 Te, Th shares edges with 2 Th and 4 Pa. Through its 6 Te, Pa shares edges with 4 Th and 2 Pa. That count leaves out Rb.", "The moments on protactinium are the spins alone, without the orbital moment, which opposes the spin and is usually as large or larger. The real moments on protactinium, and their order, may be quite different, and in many such metals they vanish.", "The magnetic order is undecided, since the lowest states are too close to rank with confidence.", "In its magnetic order, a distortion shifts atoms by up to 0.02 Å, which is averaged out in the structure that is given."]}, "run_times": {"relaxation_and_ground_state": ["The learned potential PET-MAD, first guess at the structure, which DFT may not use (8 atoms): 13 s on 4 vCPUs (AMD EPYC).", "r²SCAN+rVV10 single point, 2 runs (8 atoms): 22 s (120 k-points, light settings) and 41 s (32 k-points, spin-polarised) on 4 vCPUs (Intel Xeon).", "r²SCAN+rVV10 single point, 18 runs (spin-polarised, light settings): from 9 s (16 atoms, 60 k-points) to 94 s (32 atoms, 32 k-points) on 16 vCPUs, summing to 8.9 min.", "r²SCAN+rVV10 relaxation, 5 runs (spin-polarised): from 36 s (8 atoms, 288 k-points, 5 steps) to 1.7 min (32 atoms, 72 k-points, 4 steps) on 16 vCPUs, summing to 5.0 min.", "r²SCAN+rVV10 single point with band energies (32 atoms, 72 k-points, bands at 81 k-points, spin-polarised): 5.9 min on 16 vCPUs (Intel Xeon).", "r²SCAN+rVV10 single point with density of states (32 atoms, 24 k-points, 192-point k-mesh for the density of states, spin-polarised): 3.9 min on 16 vCPUs (Intel Xeon).", "r²SCAN+rVV10+SOC single point with density of states (32 atoms, 24 k-points, 192-point k-mesh for the density of states): 13 min on 16 vCPUs (Intel Xeon).", "Together these used 9.8 vCPU-hours."]}}